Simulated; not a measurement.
{"formula": "Sc4CoIn3", "space_group": "P4/mmm", "property": "relaxed structure and formation energy", "method": {"name": "r²SCAN", "program": "dft", "known_error": "On magnetic metals in our tests, it missed measured formation enthalpies by 0.08 eV per atom and volumes by 2% on average. Its competing phases and elements may have used any of our builds. Put on one zero, their energies agreed within 0.13 meV per atom in nine of ten, but about one magnetic run in fifty ended in another state."}, "notes": ["A learned potential took the relaxation's first steps, and DFT finished it. No distortion of lower symmetry was looked for, except any that an order of spins or orbitals brings, so the crystal may be unstable against one.", "The hull is built from a list of measured and predicted phases of these elements, in the same method. Most of those were relaxed by a learned potential and then loosely by DFT, which in a few left the potential's cell as it was.", "In our tests the cohesive energies of 22 transition metals missed by 0.4 eV per atom on average, and a compound carries its elements' errors in proportion.", "The states at the Fermi level are averaged over about 0.1 eV.", "A label such as Sc1 counts that element's sites, in the structure's order.", "The formation energy is relative to hcp Sc (ferromagnetic in r²SCAN, unlike the real metal; the moments lower that metal by about 40 meV per Sc atom), ferromagnetic fcc Co (lower in r²SCAN than its usual form) and tetragonal In.", "Our list of phases has no other structure of this formula, so none was compared.", "r²SCAN puts the magnetic metals Cr, Fe and Co too low in energy beside many of their compounds, so one that has been made can seem unstable, most of all where that element is among its competing phases. In our tests, the formation energies of CoSb, Co₂P, Zr₂Co, HfCo₂, FeGe, FeSi and Cr₃Si lay about 0.1 to 0.2 eV per atom above measured ones, but those of Pt's alloys with Cr or Fe (CrPt₃, FePt, FePt₃ and Fe₃Pt) lay about as far below.", "r²SCAN can give a metal moments that are too large, or that the real one lacks, and can choose the wrong order."], "structure": {"cell": {"a": 3.265, "c": 15.555}, "sites": [["Sc", "2g", 0, 0, 0.0964], ["Sc", "2g", 0, 0, 0.3647], ["Co", "1c", 0.5, 0.5, 0], ["In", "1d", 0.5, 0.5, 0.5], ["In", "2h", 0.5, 0.5, 0.231]], "relaxed_in": "r²SCAN", "before_relaxation": {"source": "a calculated one from the Alexandria database", "space_group": "P4/mmm", "cell": {"a": 3.184, "c": 16.354}, "sites": [["Sc", "2g", 0, 0, 0.0929], ["Sc", "2g", 0, 0, 0.3652], ["Co", "1c", 0.5, 0.5, 0], ["In", "1d", 0.5, 0.5, 0.5], ["In", "2h", 0.5, 0.5, 0.2318]]}}, "values": {"formation_energy_eV_per_atom": -0.513, "energy_above_hull_meV_per_atom": 1, "cohesive_energy_eV_per_atom": 4.02, "band_gap_eV": 0.0, "states_at_fermi_level_per_eV_per_atom": 0.39, "unenhanced_sommerfeld_coefficient_mJ_per_K2_per_mol_of_atoms": 0.92, "density_g_per_cm3": 5.84, "volume_Å3_per_atom": 20.73, "magnetic_order": "ferrimagnetic", "kind_of_order_is_decided_in_this_method": true, "net_moment_μB_per_formula_unit": 0.33, "dimensions_of_bonding": 3, "is_polar": false, "nearest_neighbours_Å": {"Sc–Co": 2.75, "Sc–In": 3.11}, "neighbours": {"Sc1": "4 Co at 2.75 Å, 5 Sc (1 at 3.00 and 4 at 3.27 Å) and 4 In at 3.12 Å", "Sc2": "8 In (4 at 3.11 and 4 at 3.12 Å) and 4 Sc at 3.27 Å [cuboctahedron]", "Co": "8 Sc at 2.75 Å [cube]", "In1": "8 Sc at 3.12 Å and 4 In at 3.27 Å [cuboctahedron]", "In2": "8 Sc (4 at 3.11 and 4 at 3.12 Å) and 4 In at 3.27 Å"}, "shortest_distances_of_other_pairs_Å": {"Co–Co": 3.27, "Co–In": 3.59}, "lowest_mixture_of_other_formulas": [{"formula": "Sc3CoIn2", "space_group": "P4/mmm", "share_of_atoms": 0.75, "formation_energy_eV_per_atom": -0.5, "structure_is_by_analogy": true}, {"formula": "ScIn", "space_group": "P4/mmm", "share_of_atoms": 0.25, "formation_energy_eV_per_atom": -0.556, "structure_is_from": "the Materials Project"}], "energy_above_that_mixture_meV_per_atom": 1}, "notes_on_the_results": {"notes": ["The relaxed crystal is itself among the listed phases, one from Alexandria."]}, "run_times": {"relaxation_and_ground_state": ["The learned potential PET-OMat, first guess at the structure, which DFT may not use (8 atoms): 10 s on 4 vCPUs (AMD EPYC).", "r²SCAN single point, 6 runs (8 atoms): from 8 s (50 k-points, spin-polarised) to 38 s (512 k-points, spin-polarised) on 4 vCPUs (AMD EPYC), summing to 2.0 min.", "r²SCAN single point, 7 runs (spin-polarised): from 12 s (16 atoms, 144 k-points, light settings) to 38 s (32 atoms, 72 k-points, light settings) on 16 vCPUs (AMD EPYC), summing to 2.2 min.", "r²SCAN relaxation (8 atoms, 256 k-points, spin-polarised, 5 steps): 14 s on 16 vCPUs (AMD EPYC).", "r²SCAN single point with band energies (8 atoms, 512 k-points, bands at 141 k-points, spin-polarised): 19 s on 16 vCPUs (AMD EPYC).", "Together these used 53 vCPU-minutes."]}}